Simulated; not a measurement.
{"formula": "LaAu2Bi", "space_group": "P6_3/mmc", "property": "electric field gradients and quadrupole couplings", "method": {"name": "r²SCAN+rVV10", "program": "dft", "known_error": "These runs use's own PAW data, which differ from the ground state's."}, "notes": ["Spin–orbit coupling is left out, which can move the gradients at and beside Au and Bi. In our tests it moved some heavy elements' by next to nothing, and Bi's in Bi₂Se₃ by over half."], "caution": "Some of these results are doubtful; see the notes after them.", "values": {"sites": {"La": {"Vzz_1e21_V_per_m2": 0.82, "asymmetry": 0.0, "isotope": "139La", "quadrupole_coupling_size_MHz": 4.07, "highest_NQR_line_MHz": 0.871}, "Au": {"Vzz_1e21_V_per_m2": -9.22, "asymmetry": 0.0, "isotope": "197Au", "quadrupole_coupling_size_MHz": 122, "highest_NQR_line_MHz": 61.0}, "Bi": {"Vzz_1e21_V_per_m2": -52.7, "asymmetry": 0.0, "Vzz_axis": "along c", "isotope": "209Bi", "quadrupole_coupling_size_MHz": 538, "highest_NQR_line_MHz": 89.7}}}, "structure": {"cell": {"a": 4.912, "c": 9.534}, "sites": [["La", "2c", "1/3", "2/3", 0.25], ["Au", "4f", "1/3", "2/3", 0.604], ["Bi", "2a", 0, 0, 0]], "relaxed_in": "r²SCAN+rVV10", "starting_structure": "a calculated one from the Open Quantum Materials Database"}, "ground_state": {"method": "r²SCAN+rVV10", "program": "dft", "energy_above_hull_meV_per_atom": 13, "magnetic_order": "none"}, "notes_on_the_results": {"notes": ["The gradients are for atoms at rest. Vzz is the tensor's principal value of largest size. A coupling is the size of eQVzz/h, for the isotope's tabulated quadrupole moment Q (Stone, IAEA, INDC(NDS)-0833, 2021, and for Bi arXiv:2503.19488).", "By Löwdin's projections in the DFT code, Bi's p orbital along the axis of Vzz holds 1.32 electrons, and the two across it 1.16 each on average. These counts move charge from anions to cations, so they compare only between sites with like neighbours, and to about 0.03 electron. In our tests an imbalance of under 0.2 electron followed the gradient poorly.", "The gradient at Au is less sure than the known error says. Those of linear gold(I) were 11 to 38% too small, and those of square-planar gold(III) up to 1.9 mm/s off, most of all where the measured one is near zero.", "At La and Au, a coarser mesh of k-points may change the gradient by up to a quarter, or by 0.04 × 10²¹ V/m² where it is small."]}, "run_times": {"this_property": ["r²SCAN+rVV10 single point with electric field gradients (8 atoms, 2,601 k-points): 98 s on 4 vCPUs (Intel Xeon).", "r²SCAN+rVV10 single point with electric field gradients on a coarser k-mesh as a check (8 atoms, 1,183 k-points): 17 s on 4 vCPUs (Intel Xeon).", "r²SCAN+rVV10 single point (8 atoms, 600 k-points): 25 s on 4 vCPUs (AMD EPYC).", "Together these used 9.3 vCPU-minutes."]}}